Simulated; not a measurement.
{"material": "amorphous Ta₀.₆Dy₀.₄O₂.₁ on GaN", "family": "amorphous insulators on GaN and silicon carbide", "design": {"channel": "GaN", "host": "Ta", "guest": "Dy", "share": 0.4, "nitrogen": 0}, "what": "one cell of amorphous Ta₀.₆Dy₀.₄O₂.₁", "formula": "Dy12Ta18O63", "method": "Quenched from the melt with the learned potential PET-MAD, which also gave the vibrations, and relaxed with its cell in r²SCAN (our DFT code). The gap with vibrations is from one snapshot, so its difference from the gap at rest is noisy. A gap is at Γ. It passes over one filled level for every 20 anions, and up to as many empty ones that are spread over fewer than ten atoms. The optical permittivity is from r²SCAN in VASP.", "check_against_measurements": {"summary": "Barriers for holes were compared with 18 photoemission values from three groups, mostly of simple oxides on GaN. A change of insulator within one group's values was 0.63 eV off, against 1.03 eV for predicting no change, but among the metal oxides alone it was hardly better than predicting no change. Barriers for electrons failed the same check (1.6 eV off, no better than no change), and oxynitrides, the interface's own dipole and the other properties are unchecked.", "properties": {"barrier for holes": {"bar": "missed, with an error in a change of 0.63 eV, where 0.5 was allowed and predicting no change gives 1.03", "least_change_taken_as_resolved": "0.65 eV"}}, "failed": {"barrier for electrons": "an error in a change of 1.63 eV, against a bar of 0.50 and 1.60 for predicting no change"}}, "known_limit": "Against 12 measured cases on GaN and SiC, ten of this method's conduction edges were within about 0.8 eV, as often high as low. MgO's was about 3 eV too low, and that of an oxide of Al and Ti 1.5 eV too high. So a change in the barrier for electrons between insulators was no better than predicting none. Where our DFT code holds a lanthanide's 4f shell in the core, it uses pslibrary's PAW files with an added f projector. That projector was set by agreement with VASP, so a repeat in VASP isn't wholly independent.", "caveats": ["The learned potential treated Dy as Y. DFT has Dy with its 4f shell in the core, so the edges leave out any 4f levels.", "By our own rule, a cell is partly crystallised if its cations' strongest Bragg peak is over half a perfect crystal's. Glassy ones have 0.15 to 0.4 of it, and some lie between.", "The hybrid's gaps of these glasses can miss those of real films by about 2 eV either way. Silica's is 9.9 eV against a measured 8.9 (Afanas'ev and Stesmans, 2000), and MgO's barriers on GaN are 2.3 eV for holes and 0.1 for electrons, against a measured 1.2 and 2.8 (Supardan and colleagues, 2019)."], "quench_ps": 13.8, "partly_crystallised": false, "density_g_cm3": 8.198, "optical_permittivity_zz": 4.17, "gap_ev": {"r2scan": 4.067, "hse06": 5.129, "dielectric_dependent_pbe0": 5.805, "dielectric_dependent_pbe0_with_vibrations": 5.737}, "cations": {"Dy": {"anions_around": 7.5, "median_bond_angstrom": 2.343}, "Ta": {"anions_around": 5.722, "median_bond_angstrom": 1.962}}, "largest_force_left_ev_angstrom": 0.021, "structure_from_learned_potential": {"lattice_angstrom": [[10.818, 0.0, 0.0], [0.0, 10.818, 0.0], [0.0, 0.0, 10.818]], "sites_fractional": [["O", 0.414, 0.9019, 0.1748], ["Dy", 0.8065, 0.5248, 0.0507], ["O", 0.7186, 0.5037, 0.8413], ["O", 0.5729, 0.1713, 0.4902], ["O", 0.0162, 0.4759, 0.1676], ["O", 0.9072, 0.6011, 0.3702], ["O", 0.2901, 0.0311, 0.6929], ["O", 0.2346, 0.7974, 0.5738], ["Dy", 0.231, 0.2703, 0.3957], ["Ta", 0.8625, 0.2096, 0.9183], ["Ta", 0.7448, 0.5306, 0.4063], ["Ta", 0.0664, 0.7434, 0.0177], ["O", 0.7919, 0.3907, 0.4882], ["O", 0.568, 0.9216, 0.9911], ["O", 0.2692, 0.0822, 0.9526], ["Ta", 0.5707, 0.369, 0.8648], ["Ta", 0.0669, 0.5296, 0.339], ["Dy", 0.089, 0.084, 0.1283], ["O", 0.7868, 0.93, 0.6919], ["O", 0.1309, 0.9462, 0.3791], ["O", 0.126, 0.8787, 0.1083], ["O", 0.3492, 0.3474, 0.5509], ["O", 0.8527, 0.1306, 0.4914], ["Dy", 0.108, 0.104, 0.7664], ["O", 0.1945, 0.4814, 0.924], ["Ta", 0.6872, 0.8953, 0.8378], ["Ta", 0.9786, 0.0542, 0.3969], ["Dy", 0.2501, 0.8093, 0.264], ["O", 0.9692, 0.5985, 0.892], ["O", 0.4501, 0.4934, 0.8298], ["O", 0.5437, 0.7871, 0.7907], ["O", 0.3287, 0.1077, 0.4564], ["Dy", 0.9547, 0.2951, 0.5742], ["Dy", 0.4669, 0.069, 0.3218], ["O", 0.6681, 0.977, 0.2237], ["Ta", 0.1127, 0.7734, 0.6971], ["O", 0.0487, 0.1871, 0.3043], ["O", 0.614, 0.4216, 0.03], ["Ta", 0.237, 0.9752, 0.5276], ["O", 0.2938, 0.1386, 0.2061], ["O", 0.44, 0.6898, 0.9862], ["O", 0.7772, 0.0043, 0.947], ["O", 0.0052, 0.1091, 0.9464], ["O", 0.5625, 0.5019, 0.4336], ["Ta", 0.5142, 0.7711, 0.1121], ["O", 0.075, 0.9398, 0.6437], ["O", 0.59, 0.3343, 0.6742], ["O", 0.3732, 0.8881, 0.4165], ["O", 0.7864, 0.1895, 0.0894], ["O", 0.4339, 0.639, 0.6229], ["Ta", 0.3449, 0.2105, 0.0493], ["O", 0.1475, 0.5889, 0.6989], ["Ta", 0.4222, 0.6615, 0.7891], ["Dy", 0.8171, 0.8205, 0.2468], ["O", 0.2858, 0.7721, 0.8058], ["O", 0.7011, 0.7168, 0.3911], ["O", 0.0795, 0.4111, 0.4625], ["O", 0.922, 0.7154, 0.1059], ["O", 0.1562, 0.6673, 0.3677], ["O", 0.1023, 0.1378, 0.5315], ["O", 0.4463, 0.2496, 0.9029], ["Dy", 0.4969, 0.7281, 0.459], ["Ta", 0.0771, 0.4678, 0.7967], ["O", 0.8831, 0.8831, 0.4374], ["O", 0.6794, 0.716, 0.1227], ["Dy", 0.397, 0.9597, 0.8415], ["Dy", 0.5105, 0.4587, 0.2142], ["Ta", 0.1827, 0.445, 0.0968], ["O", 0.4578, 0.3031, 0.3307], ["Ta", 0.8283, 0.6056, 0.7551], ["O", 0.6206, 0.8811, 0.5309], ["O", 0.8911, 0.181, 0.7415], ["O", 0.1865, 0.6431, 0.095], ["Ta", 0.7754, 0.8134, 0.5518], ["O", 0.7319, 0.6388, 0.6057], ["O", 0.922, 0.3674, 0.9426], ["Ta", 0.6637, 0.0669, 0.0798], ["O", 0.3609, 0.3891, 0.0894], ["O", 0.109, 0.3093, 0.7353], ["O", 0.6905, 0.2282, 0.8644], ["O", 0.9227, 0.4668, 0.6947], ["O", 0.5763, 0.021, 0.7681], ["Dy", 0.6927, 0.1358, 0.6482], ["O", 0.4505, 0.6687, 0.2506], ["O", 0.0675, 0.8297, 0.8642], ["Ta", 0.5091, 0.337, 0.5096], ["O", 0.2259, 0.4473, 0.2721], ["O", 0.7227, 0.4825, 0.242], ["O", 0.1622, 0.2744, 0.0609], ["O", 0.5147, 0.1525, 0.1135], ["O", 0.776, 0.7442, 0.8592], ["O", 0.9415, 0.7286, 0.6536], ["O", 0.9296, 0.9955, 0.2347]]}, "structure_after_r2scan": {"lattice_angstrom": [[10.828, -0.109, 0.044], [-0.109, 10.705, -0.167], [0.044, -0.167, 10.865]], "sites_fractional": [["O", 0.415, 0.901, 0.1749], ["Dy", 0.7955, 0.5359, 0.0461], ["O", 0.7151, 0.5059, 0.8404], ["O", 0.5724, 0.1676, 0.4867], ["O", 0.0249, 0.4742, 0.1773], ["O", 0.9136, 0.5959, 0.3855], ["O", 0.2883, 0.0331, 0.6928], ["O", 0.2397, 0.7963, 0.5795], ["Dy", 0.2353, 0.271, 0.3959], ["Ta", 0.8625, 0.2118, 0.9149], ["Ta", 0.749, 0.526, 0.4067], ["Ta", 0.066, 0.7427, 0.0173], ["O", 0.7856, 0.3837, 0.4877], ["O", 0.5713, 0.9203, 0.9908], ["O", 0.2662, 0.0802, 0.9542], ["Ta", 0.5695, 0.3696, 0.8633], ["Ta", 0.0736, 0.5288, 0.3473], ["Dy", 0.0869, 0.0874, 0.1258], ["O", 0.7866, 0.9294, 0.6893], ["O", 0.1289, 0.9392, 0.3813], ["O", 0.1258, 0.8829, 0.1071], ["O", 0.3542, 0.347, 0.5523], ["O", 0.8525, 0.1273, 0.4895], ["Dy", 0.1044, 0.1035, 0.764], ["O", 0.1901, 0.4856, 0.9292], ["Ta", 0.6848, 0.8969, 0.8338], ["Ta", 0.9812, 0.0519, 0.3974], ["Dy", 0.2474, 0.8097, 0.2585], ["O", 0.9625, 0.6053, 0.8949], ["O", 0.4485, 0.4904, 0.8267], ["O", 0.5409, 0.7849, 0.7886], ["O", 0.3263, 0.1063, 0.4556], ["Dy", 0.9551, 0.2953, 0.5731], ["Dy", 0.4659, 0.0701, 0.3201], ["O", 0.668, 0.9787, 0.2219], ["Ta", 0.114, 0.7728, 0.6999], ["O", 0.0536, 0.1866, 0.3078], ["O", 0.6104, 0.4267, 0.0297], ["Ta", 0.2366, 0.9721, 0.5272], ["O", 0.2927, 0.1388, 0.2064], ["O", 0.435, 0.6888, 0.9838], ["O", 0.775, 0.0126, 0.9414], ["O", 0.0034, 0.1134, 0.9448], ["O", 0.5641, 0.5017, 0.4324], ["Ta", 0.5134, 0.7702, 0.1082], ["O", 0.0734, 0.9365, 0.6407], ["O", 0.5893, 0.3312, 0.6741], ["O", 0.3714, 0.8855, 0.4147], ["O", 0.7865, 0.1976, 0.0871], ["O", 0.4304, 0.6344, 0.6195], ["Ta", 0.3454, 0.2106, 0.0514], ["O", 0.1417, 0.5882, 0.7081], ["Ta", 0.4178, 0.6583, 0.7851], ["Dy", 0.8112, 0.8239, 0.2454], ["O", 0.2857, 0.7739, 0.8077], ["O", 0.7031, 0.7128, 0.3891], ["O", 0.0862, 0.4096, 0.4672], ["O", 0.9238, 0.7164, 0.1113], ["O", 0.1643, 0.6696, 0.3736], ["O", 0.1002, 0.1364, 0.5332], ["O", 0.4471, 0.245, 0.9038], ["Dy", 0.4937, 0.7268, 0.4567], ["Ta", 0.0704, 0.4644, 0.8059], ["O", 0.884, 0.8804, 0.4351], ["O", 0.6785, 0.7123, 0.1161], ["Dy", 0.3943, 0.963, 0.838], ["Dy", 0.5137, 0.4587, 0.2175], ["Ta", 0.1881, 0.4493, 0.1023], ["O", 0.4581, 0.2991, 0.3315], ["Ta", 0.8278, 0.6075, 0.7531], ["O", 0.621, 0.8774, 0.5317], ["O", 0.8913, 0.1785, 0.7392], ["O", 0.1861, 0.6496, 0.1004], ["Ta", 0.7761, 0.8098, 0.5491], ["O", 0.7328, 0.6349, 0.6031], ["O", 0.9288, 0.3726, 0.9357], ["Ta", 0.6642, 0.0701, 0.0806], ["O", 0.3641, 0.3924, 0.09], ["O", 0.1072, 0.3093, 0.7351], ["O", 0.6922, 0.2333, 0.8605], ["O", 0.9199, 0.4647, 0.6973], ["O", 0.575, 0.0205, 0.7652], ["Dy", 0.6909, 0.135, 0.6448], ["O", 0.4547, 0.6668, 0.2471], ["O", 0.0689, 0.8326, 0.8662], ["Ta", 0.5129, 0.3365, 0.5091], ["O", 0.2338, 0.4497, 0.2766], ["O", 0.7275, 0.4816, 0.2404], ["O", 0.1659, 0.2764, 0.0609], ["O", 0.5147, 0.153, 0.1137], ["O", 0.774, 0.7483, 0.8583], ["O", 0.9407, 0.7271, 0.6546], ["O", 0.9296, 0.9951, 0.2331]]}, "run_times": ["r²SCAN and HSE06 on the channel's crystal in our DFT code (4 atoms): 11 s on 16 vCPUs (Intel Xeon).", "melt, quench and vibrations of the glass with PET-MAD, 6 runs (93 atoms): 1,343 to 2,155 s each on 4 vCPUs (AMD EPYC).", "r²SCAN relaxation of the glass in our DFT code, 6 runs (93 atoms): 147 to 464 s each on 16 vCPUs (AMD EPYC, Intel Xeon).", "levels of the glass in our DFT code, once with HSE06 and twice with dielectric-dependent PBE0, 6 runs (93 atoms): 203 to 456 s each on 16 vCPUs (AMD EPYC, Intel Xeon).", "melt and quench of the insulator on the channel with PET-MAD, 10 runs (276 atoms): 1,276 to 2,530 s each on 16 vCPUs (AMD EPYC).", "r²SCAN relaxation of the stack in our DFT code, 10 runs (366 atoms): 331 to 1,063 s each on 16 vCPUs (AMD EPYC, Intel Xeon)."]}